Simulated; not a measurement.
{"formula": "NiAu2Zn5", "space_group": "I4/mmm", "property": "relaxed structure and formation energy", "method": {"name": "r²SCAN", "program": "dft", "known_error": "On alloys and other crystals with few anions or none in our tests, it missed measured formation enthalpies by 0.05 eV per atom and volumes by 1.5% on average. Its competing phases and elements may have used any of our builds. Put on one zero, their energies agreed within 0.13 meV per atom in nine of ten, but about one magnetic run in fifty ended in another state."}, "notes": ["A learned potential took the relaxation's first steps, and DFT finished it. No distortion of lower symmetry was looked for, except any that an order of spins or orbitals brings, so the crystal may be unstable against one.", "The values with spin–orbit coupling rest on a further run, with no atom moved. All the others leave it out.", "The hull is built from a list of measured and predicted phases of these elements, in the same method. Most of those were relaxed by a learned potential and then loosely by DFT, which in a few left the potential's cell as it was.", "In our tests the cohesive energies of 22 transition metals missed by 0.4 eV per atom on average, and a compound carries its elements' errors in proportion.", "The states at the Fermi level are averaged over about 0.1 eV.", "A label such as Zn1 counts that element's sites, in the structure's order.", "The formation energy is relative to ferromagnetic fcc Ni, fcc Au and hcp Zn.", "Our list of phases has no other structure of this formula, so none was compared."], "values": {"formation_energy_eV_per_atom": -0.161, "energy_above_hull_meV_per_atom": 57, "cohesive_energy_eV_per_atom": 2.52, "band_gap_eV": 0.0, "states_at_fermi_level_per_eV_per_atom": 0.24, "unenhanced_sommerfeld_coefficient_mJ_per_K2_per_mol_of_atoms": 0.57, "density_g_per_cm3": 11.44, "volume_Å3_per_atom": 14.14, "magnetic_order": "none", "formation_energy_with_spin_orbit_eV_per_atom": -0.167, "band_gap_with_spin_orbit_eV": 0.0, "states_at_fermi_level_with_spin_orbit_per_eV_per_atom": 0.25, "dimensions_of_bonding": 3, "is_polar": false, "nearest_neighbours_Å": {"Ni–Zn": 2.55, "Zn–Zn": 2.55, "Au–Zn": 2.67}, "neighbours": {"Ni": "12 Zn (8 at 2.55 and 4 at 2.97 Å)", "Au": "8 Zn (4 at 2.67 and 4 at 2.81 Å) and 4 Au at 2.97 Å", "Zn1": "8 Zn at 2.55 Å and 4 Ni at 2.97 Å", "Zn2": "2 Ni at 2.55 Å, 7 Zn (2 at 2.55, 1 at 2.91 and 4 at 2.97 Å) and 4 Au (2 at 2.67 and 2 at 2.81 Å)"}, "shortest_distances_of_other_pairs_Å": {"Ni–Au": 3.11}, "lowest_mixture_of_other_formulas": [{"formula": "AuZn", "space_group": "P2_13", "share_of_atoms": 0.5, "formation_energy_eV_per_atom": -0.232, "structure_is_by_analogy": true}, {"formula": "Ni16Zn53", "space_group": "Cmce", "share_of_atoms": 0.466, "formation_energy_eV_per_atom": -0.201, "structure_is_from": "the Materials Project"}, {"formula": "NiZn", "space_group": "P4/mmm", "share_of_atoms": 0.034, "formation_energy_eV_per_atom": -0.254, "structure_is_from": "the Materials Project"}], "energy_above_that_mixture_meV_per_atom": 57}, "structure": {"cell": {"a": 4.195, "c": 12.856}, "sites": [["Ni", "2a", 0, 0, 0], ["Au", "4e", 0, 0, 0.2419], ["Zn", "2b", 0, 0, 0.5], ["Zn", "8g", 0, 0.5, 0.1131]], "relaxed_in": "r²SCAN", "before_relaxation": {"source": "a calculated one from the Alexandria database", "space_group": "I4/mmm", "cell": {"a": 4.071, "c": 14.356}, "sites": [["Ni", "2a", 0, 0, 0], ["Au", "4e", 0, 0, 0.2408], ["Zn", "2b", 0, 0, 0.5], ["Zn", "8g", 0, 0.5, 0.1144]]}}, "notes_on_the_results": {"notes": ["The AuZn in the mixture lies 10 meV per atom below a measured form, which is in space group Pm-3m (COD 1510322).", "No lower state came from starting with parallel or opposed spins."]}, "run_times": {"relaxation_and_ground_state": ["The learned potential PET-OMat, first guess at the structure, which DFT may not use (8 atoms): 7 s on 4 vCPUs (AMD EPYC).", "r²SCAN single point, 7 runs: from 6 s (8 atoms, 288 k-points, light settings) to 22 s (16 atoms, 144 k-points, spin-polarised, light settings) on 4 vCPUs (AMD EPYC), summing to 84 s.", "r²SCAN single point, 2 runs (16 atoms, 144 k-points, spin-polarised, light settings): 10 to 14 s each on 16 vCPUs (AMD EPYC).", "r²SCAN relaxation, 2 runs (8 atoms, 400 k-points): 13 s (2 steps) and 32 s (12 steps) on 4 vCPUs (AMD EPYC).", "r²SCAN single point with band energies (8 atoms, 400 k-points, bands at 184 k-points): 23 s on 4 vCPUs (AMD EPYC).", "r²SCAN single point with density of states (8 atoms, 147 k-points, 1,176-point k-mesh for the density of states): 12 s on 4 vCPUs (AMD EPYC).", "r²SCAN+SOC single point with density of states (8 atoms, 147 k-points, 1,176-point k-mesh for the density of states): 13 s on 16 vCPUs (AMD EPYC).", "Together these used 21 vCPU-minutes."]}}